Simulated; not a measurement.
{"formula": "Ni5SnB", "space_group": "P4/mmm", "property": "plasma frequency and Fermi velocity", "method": {"name": "r²SCAN", "program": "The DFT code and BoltzTraP2 26.3.1", "known_error": "In our tests on 28 metals, its plasma frequencies missed the measured ones by 13% in the median and were mostly too high, most of all in the magnets Fe and FeSn, at 1.7 and 2.6 times the measured."}, "notes": ["BoltzTraP2 interpolated the bands from 581 irreducible k-points. The sums over the Fermi surface are at 300 K, without spin–orbit coupling. The plasma frequency is Drude's, unscreened. All electrons are taken to have one mean free path λ, which isn't calculated. Correlations that make electrons heavier are left out.", "These are the figures of the magnetic order that is given, and can change much with that order."], "caution": "The crystal's structure or ground state is in some doubt; see the notes after the results.", "values": {"plasma_frequency_eV": 3.61, "rms_fermi_velocity_1e5_m_per_s": 2.88, "resistivity_times_mean_free_path_1e-16_ohm_m2": 12.3, "spin_polarisation_of_current_percent": -5}, "structure": {"cell": {"a": 3.543, "c": 6.225}, "sites": [["Ni", "1a", 0, 0, 0], ["Ni", "4i", 0, 0.5, 0.3121], ["Sn", "1c", 0.5, 0.5, 0], ["B", "1b", 0, 0, 0.5]], "relaxed_in": "r²SCAN", "starting_structure": "a calculated one from the Alexandria database"}, "ground_state": {"method": "r²SCAN", "program": "dft", "energy_above_hull_meV_per_atom": 97, "magnetic_order": "ferromagnetic", "kind_of_order_is_decided_in_this_method": false}, "notes_on_the_results": {"notes": ["The resistivity times λ is 12.4 × 10⁻¹⁶ Ω m² in the ab plane and 12.2 along c, with a harmonic mean of 12.3.", "The mean plasma frequency is 2.49 eV for the majority spin and 2.61 eV for the minority spin, which add in squares. In these sums the two spins have 0.23 and 0.44 states per eV and atom, with root-mean-square velocities of 3.41 and 2.56 × 10⁵ m/s. With one relaxation time, the current's spin polarisation is 5%, in favour of the minority spin.", "The remaining notes are on the crystal's structure and ground state.", "The magnetic order is undecided, since the lowest states are too close to rank with confidence. DFT often gives a metal weak moments that the real one lacks, so this one's may not be real."]}, "run_times": {"this_property": ["r²SCAN single point with band energies, 5 runs (7 atoms, 1,152 k-points, spin-polarised): from 12 s (bands at 320 k-points) to 22 s (bands at 252 k-points) on 16 vCPUs, summing to 76 s.", "BoltzTraP2, band interpolation and Boltzmann transport, 3 runs (7 atoms): from 9 s (15 bands, 105 irreducible k-points) to 13 s (16 bands, 581 irreducible k-points) on 4 vCPUs (AMD EPYC), summing to 32 s.", "Together these used 22 vCPU-minutes."]}}